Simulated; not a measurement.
{"material": "Im-3m Mo(100) on P4/nmm HfSiS(001)", "family": "joints between two conductors", "design": {"substrate": "HfSiS", "film": "Mo", "fit": 1}, "method": "One abrupt interface between two stoichiometric slabs in vacuum, at 0 K, with the film strained to the substrate. Indices are on the axes of each space group's standard setting. Each crystal was relaxed beforehand in r²SCAN+rVV10 in VASP. The learned potential PET-MAD ranked its faces and endings, and with D3 chose the arrangement, and but for magnetic metals and some other magnets set the film's thinning and inner displacements and each slab's far face, which DFT holds as they are. r²SCAN+rVV10 in our DFT code (PAW, 480 eV, dipole correction) relaxed up to 6 Å on each side of the interface, and the same atoms of each slab alone, for up to three pairs of endings. The values are those of the pair with the highest work of separation less the cost of its two cuts, which is the potential's less what the bare slabs gain in DFT.", "check_against_measurements": {"summary": "The works were compared with published values for 30 pairs. The 6 pairs of solid elements, whose values rest on estimated surface energies, were 0.27 J/m² off (root mean square), but the 24 of a metal on a carbide, nitride or boride, mostly measured as liquid drops and then raised by 28% (the median by which the solid metals' calculated surface energies exceed their liquids' measured surface tensions), were 1.3 J/m² too high on average, and their differences hardly beat predicting none (1.15 against 1.26 J/m²). The work functions of 41 faces, nearly all of elements, were 0.31 eV off, and 0.11 eV too low on average. Works between other compounds, and the distance, are unchecked. About a fifth of the library was added after this comparison: most of its magnets, ordered alloys and semimetals, every crystal of over 24 atoms, and those with Pr, Nd or a noble gas.", "properties": {"work of separation": {"bar": "missed, with an error in a change of 1.18 J/m², against a bar of 0.45 and 1.44 for predicting no change", "least_change_taken_as_resolved": "1.45 J/m²"}, "contact potential": {"bar": "missed, with an error in a change of 0.41 eV, against a bar of 0.30 and 0.82 for predicting no change", "least_change_taken_as_resolved": "0.45 eV"}}}, "warnings": ["Nothing tests how far the two crystals would react in time, or whether this interface could be grown. Other faces, endings or oxygen contents can give very different values."], "caution": "Some of these results are doubtful; see the notes after them.", "substrate": {"formula": "HfSiS", "space_group": "P4/nmm", "lattice_lengths_A": [3.515, 3.515, 7.999], "face": "(001)", "cells_in_the_ending": 1, "outer_planes_before_relaxing": "S, Hf at 0.9 Å", "on_the_relaxed_bare_face": "each element's outermost atom lies at a depth of 0.0 Å for S, 1.0 Å for Hf and 3.1 Å for Si", "bare_work_function_eV": 4.72}, "film": {"formula": "Mo", "space_group": "Im-3m", "lattice_lengths_A": [3.149, 3.149, 3.149], "face": "(100)", "cells_in_the_ending": 1, "outer_planes_before_relaxing": "Mo, Mo at 1.6 Å", "note": "The lattice lengths are the unstrained crystal's, and the bare levels the strained film's.", "bare_work_function_eV": 3.89}, "fit": "5 cells of Mo(100) on 4 of HfSiS(001), with [012] along [100], in 49.4 Å² and 88 atoms; the film is strained by −0.2% and −0.2% in the plane and +0.2% along its normal", "values": {"work_of_separation_J_per_m2": 2.36, "shortest_distance_across_A": 2.34, "contact_potential_eV": -0.83}, "standard_errors": {}, "definitions": {"work_of_separation_J_per_m2": "The energy to part the interface into two relaxed slabs, with the film still strained.", "shortest_distance_across_A": "The shortest distance between an atom of the substrate and one of the film.", "contact_potential_eV": "The film's work function less the substrate's, on the bare faces that join."}, "search": ["the learned potential PET-MAD, with D3's dispersion, relaxed 32 placings, and has a work of separation of 2.52 J/m² for this one", "HfSiS ends, before relaxing and in one cell of its face, in S, Hf at 0.9 Å"], "other_endings": [], "bonding": "shortest distance across 2.34 Å (Mo–S, the film's atom first); contacts within 1.17 times their covalent radii and 0.7 Å of both atoms' shortest: Mo–S 18.2 per nm² at 2.34–2.68 Å, Mo–Hf 8.1 per nm² at 3.16 Å", "structure": {"cell_A": [[7.03, 0.0, 0.0], [0.0, 7.03, 0.0], [0.0, 0.0, 40.32]], "symbols": "S Hf Si Si Hf S S Hf Si Si Hf S S Hf Si Si Hf S S Hf Si Si Hf S S Hf Si Si Hf S S Hf Si Si Hf S S Hf Si Si Hf S S Hf Si Si Hf S Mo Mo Mo Mo Mo Mo Mo Mo Mo Mo Mo Mo Mo Mo Mo Mo Mo Mo Mo Mo Mo Mo Mo Mo Mo Mo Mo Mo Mo Mo Mo Mo Mo Mo Mo Mo Mo Mo Mo Mo", "substrate_atoms": 48, "positions_from_the_learned_potential_A": [[1.76, 0.0, 6.73], [0.0, 1.76, 7.71], [7.03, 0.0, 9.82], [1.76, 1.76, 9.82], [1.76, 0.0, 11.94], [0.0, 1.76, 12.83], [1.76, 0.0, 14.76], [0.0, 1.76, 15.65], [7.02, 0.01, 17.79], [1.75, 1.75, 17.79], [1.74, 7.02, 19.9], [7.02, 1.76, 21.24], [1.76, 3.52, 6.73], [0.0, 5.27, 7.71], [7.03, 3.52, 9.82], [1.76, 5.27, 9.82], [1.76, 3.51, 11.94], [0.0, 5.27, 12.83], [1.76, 3.51, 14.76], [0.0, 5.27, 15.65], [0.01, 3.51, 17.79], [1.75, 5.27, 17.77], [1.77, 3.5, 19.9], [7.03, 5.27, 20.8], [5.27, 0.0, 6.73], [3.51, 1.76, 7.71], [3.51, 0.0, 9.82], [5.27, 1.76, 9.82], [5.27, 0.0, 11.94], [3.51, 1.76, 12.83], [5.27, 0.0, 14.76], [3.51, 1.76, 15.65], [3.51, 0.0, 17.77], [5.28, 1.76, 17.79], [5.26, 0.02, 19.9], [3.51, 1.76, 20.8], [5.27, 3.52, 6.73], [3.51, 5.27, 7.71], [3.51, 3.52, 9.82], [5.27, 5.27, 9.82], [5.27, 3.51, 11.94], [3.51, 5.27, 12.83], [5.27, 3.51, 14.76], [3.51, 5.27, 15.65], [3.51, 3.51, 17.77], [5.27, 5.27, 17.77], [5.29, 3.52, 19.9], [3.52, 5.27, 20.57], [2.8, 3.16, 33.59], [3.5, 5.27, 32.23], [2.8, 3.16, 30.57], [3.5, 5.27, 29.04], [2.8, 3.16, 27.43], [3.5, 5.27, 25.94], [2.79, 3.18, 24.27], [3.51, 5.27, 22.91], [4.21, 0.35, 33.59], [4.91, 2.46, 32.23], [4.2, 0.35, 30.57], [4.91, 2.46, 29.04], [4.2, 0.35, 27.43], [4.9, 2.47, 25.89], [4.22, 0.33, 24.27], [4.94, 2.32, 22.76], [7.02, 1.76, 33.59], [0.69, 3.87, 32.23], [7.02, 1.76, 30.57], [0.69, 3.87, 29.04], [7.02, 1.76, 27.44], [0.7, 3.87, 25.89], [7.02, 1.76, 24.33], [0.56, 3.84, 22.76], [1.4, 5.98, 33.59], [2.1, 1.05, 32.23], [1.39, 5.98, 30.57], [2.09, 1.05, 29.04], [1.39, 5.97, 27.43], [2.1, 1.05, 25.89], [1.41, 5.99, 24.27], [2.08, 1.19, 22.76], [5.62, 4.57, 33.59], [6.31, 6.68, 32.23], [5.61, 4.57, 30.57], [6.31, 6.68, 29.04], [5.61, 4.57, 27.43], [6.3, 6.67, 25.89], [5.59, 4.55, 24.27], [6.46, 6.71, 22.76]], "relaxed_positions_A": [[1.76, 0.0, 6.73], [0.0, 1.76, 7.71], [7.03, 0.0, 9.82], [1.76, 1.76, 9.82], [1.76, 0.0, 11.94], [0.0, 1.76, 12.83], [1.76, 0.0, 14.76], [0.0, 1.76, 15.65], [7.03, 0.01, 17.82], [1.75, 1.75, 17.82], [1.77, 7.0, 19.93], [7.03, 1.76, 21.25], [1.76, 3.52, 6.73], [0.0, 5.27, 7.71], [7.03, 3.52, 9.82], [1.76, 5.27, 9.82], [1.76, 3.51, 11.94], [0.0, 5.27, 12.83], [1.76, 3.51, 14.76], [0.0, 5.27, 15.65], [0.0, 3.51, 17.82], [1.75, 5.27, 17.79], [1.79, 3.52, 19.94], [7.03, 5.27, 20.87], [5.27, 0.0, 6.73], [3.51, 1.76, 7.71], [3.51, 0.0, 9.82], [5.27, 1.76, 9.82], [5.27, 0.0, 11.94], [3.51, 1.76, 12.83], [5.27, 0.0, 14.76], [3.51, 1.76, 15.65], [3.51, 0.01, 17.79], [5.28, 1.76, 17.82], [5.24, -0.01, 19.93], [3.51, 1.76, 20.87], [5.27, 3.52, 6.73], [3.51, 5.27, 7.71], [3.51, 3.52, 9.82], [5.27, 5.27, 9.82], [5.27, 3.51, 11.94], [3.51, 5.27, 12.83], [5.27, 3.51, 14.76], [3.51, 5.27, 15.65], [3.52, 3.51, 17.79], [5.28, 5.28, 17.79], [5.26, 3.54, 19.94], [3.51, 5.27, 20.64], [2.81, 3.17, 33.63], [3.51, 5.27, 32.28], [2.81, 3.17, 30.61], [3.51, 5.27, 29.08], [2.79, 3.17, 27.46], [3.51, 5.27, 25.99], [2.78, 3.19, 24.31], [3.51, 5.27, 22.97], [4.22, 0.35, 33.63], [4.92, 2.46, 32.28], [4.21, 0.35, 30.61], [4.92, 2.46, 29.08], [4.23, 0.35, 27.46], [4.91, 2.47, 25.95], [4.24, 0.32, 24.31], [4.94, 2.32, 22.83], [7.03, 1.76, 33.63], [0.7, 3.87, 32.28], [7.03, 1.76, 30.61], [0.7, 3.87, 29.08], [7.02, 1.76, 27.45], [0.7, 3.87, 25.95], [7.02, 1.76, 24.36], [0.56, 3.84, 22.83], [1.41, 5.98, 33.63], [2.11, 1.06, 32.28], [1.4, 5.98, 30.61], [2.1, 1.05, 29.08], [1.4, 5.99, 27.46], [2.11, 1.05, 25.95], [1.43, 6.0, 24.31], [2.08, 1.19, 22.83], [5.63, 4.57, 33.63], [6.32, 6.68, 32.28], [5.62, 4.57, 30.61], [6.32, 6.68, 29.08], [5.62, 4.56, 27.46], [6.32, 6.67, 25.95], [5.59, 4.54, 24.31], [6.46, 6.7, 22.83]], "largest_force_eV_per_A": 0.049}, "notes_on_the_results": {"warnings": ["HfSiS has few states at its Fermi level, which its faces, strain or doping can therefore move, and it's calculated without spin–orbit coupling."]}, "run_times": ["structure search with the learned potential PET-MAD and D3 (88 atoms): 114 s on 16 vCPUs (AMD EPYC).", "r²SCAN+rVV10 relaxation of a slab in our DFT code, 3 runs (40 to 88 atoms): 50 to 312 s each on 16 vCPUs (Intel Xeon).", "r²SCAN+rVV10 single point of a slab in our DFT code (88 atoms): 167 s on 60 vCPUs (AMD EPYC).", "r²SCAN+rVV10 single point of a slab in our DFT code, 2 runs (40 to 48 atoms): 57 to 150 s each on 16 vCPUs (Intel Xeon)."]}